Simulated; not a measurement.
{"step": "CH3C* + O* → CH2C* + OH*", "face": "Ir(111)", "about": "Part of a network of reactions for the thermal atomic layer deposition of Ir on itself. The slab was cut from the crystal at rev-vdW-DF2's lattice (a = 3.859 Å), and is 11.1 Å thick, with its lowest 67% of atoms held. In rev-vdW-DF2's tests of this slab with Cl, CO and an adatom, a finer k-mesh than the energies' moved an energy of adsorption by up to 0.02 eV (1.0%), a wider cell (where the site was the same) by 0.05 eV (2.3%), and more held layers by 0.06 eV (2.9%), where the percentages are of those energies' mean size.", "method": "Plane-wave PAW DFT in our DFT code. rev-vdW-DF2 made the structures and vibrations, from starts that learned potentials proposed, and r²SCAN+rVV10, optB88-vdW and RPBE are single points on those structures. optB88-vdW is close kin to rev-vdW-DF2, so their agreement shows little, and RPBE has no dispersion, so it binds large fragments too weakly. A star marks what is adsorbed. Each fragment is alone in its cell on a clean face, where a film that grows is crowded and rough. Energies are electronic, with no zero-point energy unless they say so. The slab is Ir96, with its lowest 64 atoms held, in a cell of 1.03 nm² by 27.5 Å, with a dipole correction. Its k-mesh is 2×2 shifted for structures and 3×3 shifted for energies, which are extrapolated from a Gaussian smearing of 0.2 eV. Each energy had a search for lower electronic states. rev-vdW-DF2's also tested for a magnet, and the other methods have spin only where it found one. Wavenumbers are with the slab held still, so by the reduced mass the stretch of a bond to one of its atoms is too low, by up to about half where that atom is much the lighter. Reactants and products are each at their lowest found, and apart, from runs that aren't among those timed here. Atoms count as bonded within 1.22 times the sum of their covalent radii plus 0.1 Å, and hollows of different stacking aren't told apart.", "search": "The learned potential PET-MAD began 18 scans and 40 guesses with the bonds half made, and refined the lowest, which it also tried at 24 other places. DFT tried 3 of the lowest paths, and a lower one may exist. Moves between sites and conformers are taken to be faster than the step. One calculator jumped between all these structures, which is the likely cause of any warning on its trajectory's energy.", "known_errors": ["Against 15 barriers of small molecules on Ru, Rh, Ir and NiAl, derived from measurements (three are those of functionals that match molecular beams, one of them RPBE), the mean absolute error was 0.41 eV (46% of the mean size) in rev-vdW-DF2, 0.50 (55%) in r²SCAN+rVV10, 0.35 (39%) in optB88-vdW and 0.16 (18%) in RPBE. On average rev-vdW-DF2 put the 7 from the gas 0.56 eV (77%) too low, the 5 splittings on the surface 0.29 eV (31%) too low and the 3 recombinations 0.28 eV (22%) too high. In rev-vdW-DF2, 29 differences between them of over 0.2 eV (0.87 on average) were 58% off, and 86% had the right sign. So rev-vdW-DF2 missed our pass mark (0.2 eV and 25%, with differences under 50% off and 85% right in sign). RPBE met it. Trends between faces are barely tested. No measured case had a halogen, a precursor or a large ligand, or was on Mo or a silicide.", "A random 162 steps were searched again on PET-MAD alone, about three times as hard and from another seed. In rev-vdW-DF2 its top was over 0.1 eV lower (about 14% of a typical barrier) in 24, and that much higher in 11. Only 10 of the lower ones were converged saddles that lead to the products, and those were at most 0.5 eV lower.", "As a test of the program alone, VASP made r²SCAN+rVV10 single points on the same structures for 1099 steps of smaller fragments without spin. Its barriers differed from our DFT code's by a mean 0.004 eV (0.6% of their mean size), and by at most 0.03."], "outcome": "The top is a saddle that was converged on DFT's forces, with a negative curvature along its mode. DFT relaxations from its two sides gave the structures before and after it. Those could stop at 0.05 eV/Å, so either may be a shelf and no true minimum.", "top_above_the_reactants_eV": {"rev-vdW-DF2": 1.65, "r²SCAN+rVV10": 1.7, "optB88-vdW": 1.73, "RPBE": 1.81, "range": "0.16 eV, 9% of their mean size (0.08 eV without RPBE)"}, "reaction_energy_eV": {"rev-vdW-DF2": 0.46, "r²SCAN+rVV10": 0.37, "optB88-vdW": 0.51, "RPBE": 0.56, "range": "0.19 eV, 40% of their mean size (0.14 eV without RPBE)", "signs": "agree"}, "rates": {"about": "By transition-state theory, at kT/h over the highest in free energy of the top and the two sides, with no tunnelling, diffusion or count of equivalent paths. Where two fragments meet, a constant is per site, and is to be multiplied by both coverages. The adsorbate's atoms vibrate harmonically on a rigid slab, with imaginary modes and those under 50 cm⁻¹ raised to that, which understates the entropy of what is loosely bound.", "°C": [200, 300, 400], "forward": {"rev-vdW-DF2_zero_point_change_to_the_top_eV": -0.15, "rev-vdW-DF2_prefactor_over_the_top_at_300_°C_per_s": "3.2e+12", "log10_rate_constant_per_s": {"rev-vdW-DF2": [-3.5, -0.7, 1.3], "r²SCAN+rVV10": [-4.0, -1.1, 1.0], "optB88-vdW": [-4.3, -1.4, 0.7], "RPBE": [-5.2, -2.0, 0.1], "range": [1.7, 1.3, 1.2], "range_without_RPBE": [0.8, 0.7, 0.6]}}, "backward": {"rev-vdW-DF2_zero_point_change_to_the_top_eV": -0.15, "rev-vdW-DF2_prefactor_over_the_top_at_300_°C_per_s": "5.7e+12", "log10_rate_constant_per_s": {"rev-vdW-DF2": [1.7, 3.6, 5.0], "r²SCAN+rVV10": [0.3, 2.5, 4.0], "optB88-vdW": [1.4, 3.4, 4.8], "RPBE": [1.1, 3.2, 4.6], "range": [1.4, 1.1, 1.0], "range_without_RPBE": [1.4, 1.1, 1.0]}}}, "in_rev-vdW-DF2": {"apart": {"CH3C*": "C to 3 Ir", "O*": "O to 3 Ir", "CH2C*": "C to 3 Ir; C to 1 Ir", "OH*": "O to 2 Ir"}, "along_the_path": {"before": {"eV_against_the_top_on_the_structures_mesh": -1.6, "parting_C2–H5_Å": 1.1, "forming_H5–O6_Å": 3.65, "bonded": "C to 3 Ir; O to 3 Ir"}, "top": {"eV_against_the_top_on_the_structures_mesh": 0.0, "parting_C2–H5_Å": 1.36, "forming_H5–O6_Å": 1.39, "bonded": "C to 3 Ir; C to 1 Ir; O to 2 Ir"}, "after": {"eV_against_the_top_on_the_structures_mesh": -0.96, "parting_C2–H5_Å": 2.28, "forming_H5–O6_Å": 0.98, "bonded": "C to 3 Ir; C to 1 Ir; O to 2 Ir"}}, "at_the_top": {"bonds_to_the_slab_Å": {"C1–Ir(s)": [2.0, 2.01, 2.07], "C2–Ir(s)": [2.47], "O6–Ir(s)": [2.05, 2.05]}, "own_bonds_Å": {"C1–C2": 1.45, "C2–H3": 1.09, "C2–H4": 1.1, "C2–H5": 1.36}, "bader_charge_e": -0.89, "bader_charges_e": {"C1": -0.39, "C2": -0.17, "H3": 0.07, "H4": 0.09, "H5": 0.32, "O6": -0.82}, "work_function_eV": {"clean": 5.75, "with_it": 5.33}, "d_band_centre_of_the_bonded_atoms_when_clean_eV": -2.13, "largest_move_of_a_slab_atom_Å": 0.12, "wavenumbers_cm-1": "1474i 177 213 296 355 425 464 499 563 602 869 990 1156 1251 1297 1383 2926 3051", "structure_Å": "C1 0.00 0.00 1.25; C2 -0.71 -0.62 2.36; H3 -1.41 0.01 2.91; H4 -0.04 -1.20 3.02; H5 -1.25 -1.81 1.98; O6 -1.38 -3.15 1.61; Ir(s) -1.49 -0.74 0.02; Ir(s) 1.40 -0.81 0.07; Ir(s) -0.04 1.65 0.10; Ir(s) -0.04 -3.19 0.07; Ir(s) -2.76 -3.13 0.10"}}, "run_times": ["a search for a fragment's poses with the learned potential PET-MAD (101 atoms): 169 s on 16 vCPUs (AMD EPYC).", "a search for a step's saddles with the learned potential PET-MAD (102 atoms): 479 s on 16 vCPUs (AMD EPYC).", "rev-vdW-DF2 search for a saddle and its ends in our DFT code, with the learned potential PET-MAD choosing the steps (102 atoms): 829 s on 16 vCPUs (AMD EPYC).", "rev-vdW-DF2 relaxation of a slab in our DFT code (96 atoms): 58 s on 16 vCPUs (AMD EPYC).", "rev-vdW-DF2 single point on a slab in our DFT code, with a search for lower electronic states, 3 runs (96 to 102 atoms): 30 to 457 s each on 16 vCPUs (AMD EPYC).", "r²SCAN+rVV10 single point on a slab in our DFT code, with a search for lower electronic states, 2 runs (96 to 102 atoms): 199 to 206 s each on 16 vCPUs (AMD EPYC).", "optB88-vdW single point on a slab in our DFT code, with a search for lower electronic states, 2 runs (96 to 102 atoms): 52 to 75 s each on 16 vCPUs (AMD EPYC).", "RPBE single point on a slab in our DFT code, with a search for lower electronic states, 2 runs (96 to 102 atoms): 39 to 55 s each on 16 vCPUs (AMD EPYC).", "rev-vdW-DF2 force constants of an adsorbate by finite differences in our DFT code (102 atoms): 727 s on 16 vCPUs (AMD EPYC)."]}